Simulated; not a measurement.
{"formula": "TiPd4Au5", "space_group": "P-1", "property": "Bader charges", "method": {"name": "r²SCAN, with Bader's analysis of the density", "program": "our DFT code", "known_error": "In our tests on over 100 crystals, our DFT code's and VASP's mean charges of an element differed by 0.01 e in the median, and by about 0.3 e at most, in perchlorates, where our DFT code's match a calculation with all the electrons."}, "notes": ["Sites are numbered by element in the order of the structure's list, and are given only where an element's atoms differ by 0.05 e or more.", "A Bader charge is not an oxidation state: in a salt it's usually smaller, and in an alloy it also counts how the atoms share the space.", "Our own script averages the atoms' charges, and gives any maximum of the density on a bond between two like atoms of a non-metal or metalloid to those atoms.", "Electrons between the atoms, as in an electride, count as an atom's unless the density has a maximum there.", "The values leave out spin–orbit coupling."], "structure": {"cell": {"a": 4.878, "b": 5.712, "c": 6.318, "alpha": 76.24, "beta": 75.33, "gamma": 75.19}, "sites": [["Ti", "1a", 0, 0, 0], ["Pd", "2i", 0.1956, 0.2876, 0.6129], ["Pd", "2i", 0.3918, 0.0986, 0.1958], ["Au", "1c", 0, 0.5, 0], ["Au", "2i", 0.2052, 0.801, 0.6034], ["Au", "2i", 0.3916, 0.6075, 0.2001]], "relaxed_in": "r²SCAN", "starting_structure": "a calculated one from the Alexandria database"}, "values": {"mean_charges_e": {"Ti": 1.63, "Pd": -0.11, "Au": -0.24}, "charges_of_unlike_sites_e": {"Pd1": -0.07, "Pd2": -0.16}, "mean_basin_volumes_Å3": {"Ti": 9.8, "Pd": 15.8, "Au": 17.7}}, "ground_state": {"method": "r²SCAN", "program": "our DFT code", "energy_above_hull_meV_per_atom": 36, "magnetic_order": "none"}, "run_times": {"this_property": ["Our DFT code, r²SCAN single point with Bader charges (10 atoms, 560 k-points): 31 s on 16 vCPUs (AMD EPYC)."]}}